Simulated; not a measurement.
{"formula": "SnV4O12", "space_group": "C2", "property": "vacancy", "of": {"defect": "Sn vacancy", "charge": 0}, "method": {"name": "r²SCAN supercell, relaxed in a fixed cell", "program": "dft", "known_error": "In 25 pure metals the vacancy's energy was 0.3 eV from the measured one on average and up to 1.1 eV off, and five vacancies other than O's in compounds with a gap were 0.2 to 1.1 eV too low; no alloy or metallic compound was checked, and of magnetic compounds only two oxides, whose O vacancies were 0.3 and 0.9 eV too high."}, "notes": ["Only the neutral defect was calculated, though in a crystal with a gap a charged one may cost less.", "The values leave out spin–orbit coupling.", "The remaining notes are on the crystal's structure and ground state.", "In our tests on thirteen oxides of pentavalent V, the gap in r²SCAN was from 13% narrower than the measured one to 30% wider, and more often wider."], "caution": "Some of these results are doubtful; see the notes after them.", "values": {"formation_energy_with_its_atom_put_in_its_element_eV": null, "element_as": null, "change_of_net_moment_muB": null}, "structure": {"cell": {"a": 10.219, "b": 8.897, "c": 5.867, "beta": 110}, "sites": [["Sn", "2a", 0, -0.0071, 0], ["V", "4c", 0.1966, 0.3287, 0.9781], ["V", "4c", 0.209, 0.5084, 0.4951], ["O", "4c", 0.1163, -0.0001, 0.3557], ["O", "4c", 0.1297, 0.8295, 0.9466], ["O", "4c", 0.1349, 0.4262, 0.7041], ["O", "4c", 0.1332, 0.1519, 0.9425], ["O", "4c", 0.1496, 0.4215, 0.198], ["O", "4c", 0.1667, 0.6805, 0.4633]], "relaxed_in": "r²SCAN", "starting_structure": "a calculated one from the Materials Project"}, "ground_state": {"method": "r²SCAN", "program": "dft", "energy_above_hull_meV_per_atom": 38, "magnetic_order": "none"}, "notes_on_the_results": {"notes": ["Those differ slightly, which adds to the error of any difference between the runs, and can by itself fail a check.", "Its energy isn't settled. Of the 31 atoms over 5.2 Å away, it moves 1 by more than the 0.5 Å that is allowed. The largest such move is V's 0.52 Å, so the supercell may be too small for it, or the crystal unstable. In a supercell of 68 atoms that repeats every 10.2 Å, the calculation gave 7.61 eV for the vacancy, against grey Sn (space group Fd-3m). The cell's net moment changed by 2.00 μB. A lone vacancy's energy in this crystal may be very different, so nothing here counts as a value. A learned potential (PET-OMat) gave DFT its first guess. Nine further starting structures for DFT had a new bond or two between the vacancy's anions, or one anion moved into the empty site. One of the second kind gave the lowest form."]}, "run_times": {"this_property": ["The learned potential PET-OMat, relaxations of a supercell with a vacancy (67 atoms, 1 defect position): 3.5 min on 16 vCPUs (AMD EPYC).", "r²SCAN relaxation in a fixed cell, 17 runs (9 k-points): from 40 s (67 atoms, 11 steps) to 6.5 min (67 atoms, spin-polarised, 35 steps) on 16 vCPUs (AMD EPYC), summing to 40 min.", "r²SCAN single point, 28 runs (67 atoms): from 22 s (9 k-points) to 2.2 min (9 k-points, spin-polarised) on 16 vCPUs (AMD EPYC), summing to 22 min.", "r²SCAN single point, 2 runs (17 atoms): 10 s (36 k-points) and 19 s (108 k-points) on 4 vCPUs (AMD EPYC).", "r²SCAN single point, 2 runs (67 atoms, 9 k-points, spin-polarised): 80 to 98 s each on 16 vCPUs (AMD EPYC).", "Together these used 18 vCPU-hours.", "Its runs, timed or not, include those on the perfect crystal, but not any shared ones behind its element's energy."]}}